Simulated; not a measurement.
{"formula": "Bi2CuScS5", "space_group": "Cmc2_1", "property": "electronic permittivity and Born charges", "method": {"name": "HSE06 perturbation theory, with the ions held, on the structure from r²SCAN", "program": "dft", "known_error": "In our tests of HSE06 on 19 crystals without moments, the electronic permittivity was typically 2% from the measured one, and at worst 35% too low."}, "notes": ["The structure's stability wasn't tested in HSE06.", "The values leave out spin–orbit coupling.", "The remaining notes are on the crystal's structure and ground state.", "r²SCAN puts Cu's and Ag's filled d levels too high, so such a compound's gap is typically 0.6 to 1.1 eV too narrow, and can close.", "With spin–orbit coupling a gap in r²SCAN is usually too narrow, so it needn't be nearer the real one than the gap without."], "caution": "Some of these results are doubtful; see the notes after them.", "values": {"electronic_permittivity": null, "refractive_index": null, "principal_refractive_indices": null, "birefringence": null, "reflectance_below_the_gap": null, "electronic_polarisability_Å3_per_formula_unit": null, "electronic_permittivity_tensor": null, "born_charges_e": null}, "structure": {"cell": {"a": 3.858, "b": 18.015, "c": 11.898}, "sites": [["Bi", "4a", 0, 0.092, 0], ["Bi", "4a", 0, 0.1474, 0.4049], ["Cu", "4a", 0, 0.4264, 0.1854], ["Sc", "4a", 0, 0.1989, 0.7363], ["S", "4a", 0, 0.0593, 0.7858], ["S", "4a", 0, 0.2911, 0.389], ["S", "4a", 0, 0.3099, 0.0961], ["S", "4a", 0, 0.3462, 0.7497], ["S", "4a", 0, 0.4934, 0.0234]], "relaxed_in": "r²SCAN", "starting_structure": "a calculated one from the Alexandria database"}, "ground_state": {"method": "r²SCAN", "program": "dft", "energy_above_hull_meV_per_atom": 21, "magnetic_order": "none"}, "notes_on_the_results": {"notes": ["Those differ slightly, which adds to the error of any difference between the runs, and can by itself fail a check.", "The numbers that follow are only as calculated, and are too unsure to count as results. The response to a field didn't converge with the k-points of our usual mesh, and no finer one was run.", "Electronic permittivity ε∞, with the ions held: 9.08 along a, 7.61 along b and 7.91 along c, with a mean of 8.20. Well below the gap and above the vibrations, the mean gives a refractive index of 2.863, and the birefringence is 0.255.", "Born charges in e, as means over directions, with their range over an element's sites: Bi +3.86 to +4.43, Cu +0.43, Sc +3.59, S −2.98 to −1.63.", "Where the gap without exact exchange is narrow or closed, as it is here, HSE06's electronic permittivity can be far off."]}, "run_times": {"this_property": ["HSE06 single point (18 atoms, 20 k-points): 44 s on 16 vCPUs (Intel Xeon).", "HSE06 DFPT permittivity and Born charges with their ground state (18 atoms, 20 k-points): 28 min on 32 vCPUs (Intel Xeon).", "r²SCAN DFPT permittivity and Born charges with their ground state (18 atoms, 20 k-points): 4.3 min on 16 vCPUs (Intel Xeon).", "r²SCAN DFPT permittivity and Born charges with their ground state (18 atoms, 81 k-points, further k-points of its own for the field's response): 3.3 min on 16 vCPUs (Intel Xeon).", "Together these used 17 vCPU-hours."]}}